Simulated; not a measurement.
{"subject": "Diffusion of one Co adatom on Mo(110) with Mn in a quarter of its top layer", "series": ["Adatoms on Mo(110) with Mn in a quarter of its top layer, in which the adatom changes", "Co adatoms on Mo(110), with a solute in a quarter of its top layer, in which the solute changes"], "substrate": "The cell has Mn₄Mo₆₀ and one adatom, in 10.84 × 10.84 Å at 109°, and is 22.1 Å high. It was cut from the bcc crystal (a = 3.130 Å in PBEsol), with close-packed rows along x, and its lowest 32 atoms are held. The added element's arrangement is a chosen model, p(2×2), and wasn't compared with others, such as mixed, clustered or misfitted ones. In PBEsol the slab's moments of over 0.3 μB are all parallel. The clean slab was relaxed in each semilocal method, also from one random shake, which found nothing lower by over 0.02 eV. No other reconstruction was tried, whatever the real face does.", "method": {"PBEsol": "Plane-wave PAW in the DFT code, with a cutoff of 420 eV (the middle of a smooth one), 3 × 3 k-points centred on Γ, Gaussian smearing of 0.15 eV extrapolated to zero, and a dipole correction. Spin is collinear, with a free moment. Each site and saddle is converged to 0.03 eV/Å on DFT's own forces, and each saddle's DFT curvature along its path is negative or nearly zero, unless a doubt says otherwise. Forces had an SCF tolerance of 1e-6 eV an atom, which is looser than the default. Each energy had the default, and the program's search for lower electronic states. In a magnetic slab that search keeps the order of the slab's moments.", "r²SCAN+rVV10": "Converged in the same way at its own lattice constant (+0.4%), with a cutoff of 510 eV. PBEsol's points didn't give its barriers, so it had a search of its own, from those paths.", "RPBE": "Converged in the same way at its own lattice constant (+1.4%), with a cutoff of 420 eV. PBEsol's points didn't give its barriers, so it had a search of its own, from those paths.", "search": "The learned potential PET-OMat-S v1.0.0, corrected to this case's 43 PBEsol points, proposed the structures. From 13 unlike places it found 2 sites and traced 5 paths between sites, and 5 exchanges with one surface atom, of which DFT followed the lowest if it came within about 0.6 eV of the hops. Every energy here is DFT's, but which sites a saddle joins, and the stability of each point in other directions, rest on that corrected potential.", "left_out": "The energies have no zero-point or thermal part, and no spin–orbit coupling. The cell is neutral, and the surface has no defects but those named."}, "known_errors": ["No measurement on a strained, capped, alloyed or partly covered metal was compared. Against 87 measured barriers on flat faces, mostly of metals, r²SCAN+rVV10's median error is 26% (0.08 eV), more often too high than too low, which misses our mark of 20%. Between cases that share an adatom or a substrate and differ by over 0.1 eV, it has the right order in 169 of 186 pairs, with a mean error of 47% of the mean difference. The measurements have errors too, and those of different laboratories sometimes differ severalfold. On the 67 that all three have, the median errors are 25% in r²SCAN+rVV10, 26% in PBEsol and 19% in RPBE.", "Against 26 measured adsorption energies of metal atoms, nearly all on metals, r²SCAN+rVV10's median error is 26% (0.53 eV; always guessing the measured median gives 15%), and it binds too strongly in 21. That misses our mark of 10%.", "A harder search from other starts, begun on another potential, was made for 24 random cases of this sort. It changed none of 31 barriers by over 0.03 eV, and 2 more had a value in only one of the searches. Rearranged structures are only met by chance, and it met one over 0.1 eV below the usual search's lowest in 1 of those cases. In one its lowest site was 1.6 eV (20%) higher.", "In 15 random cases on flat metals, two more layers with a finer k-mesh and more vacuum changed barriers by a mean of 0.01 eV (2% of their mean size) and at most 0.03 eV, and adsorption energies by a mean of 0.04 eV (1% or less of their mean size) and at most 0.14 eV. In 1 case the larger cell gave no barrier. In one more the two cells' lowest sites were unlike structures, 2.8 eV apart.", "In 11 random cases on flat metals, a wider cell changed barriers by a mean of 0.01 eV (3% of their mean size) and at most 0.07 eV, and adsorption energies by a mean of 0.04 eV (1% of their mean size) and at most 0.11 eV. In one more the two cells' lowest sites were unlike structures, 1.1 eV apart."], "meanings": "An adsorption energy is from the clean slab and the free atom, and is negative where the atom binds. A barrier for hopping is the highest saddle on the lowest route that was found from the adatom's lowest site to a copy of it, less that site's energy. A structure counts as rearranged, and not as a site, if an atom of the slab has left its place, or if the adatom lies over 2 Å below where it would touch the slab from above (by covalent radii). In an exchange the adatom takes a surface atom's place, and that atom becomes the adatom. Its barrier also counts from the lowest site.", "doubts": ["Some of these results are doubtful; see the notes after them."], "energies_eV": {"barrier for hopping, in the easiest direction": {"PBEsol": 0.631, "r²SCAN+rVV10": 0.521, "RPBE": 0.473}, "barrier for exchange with a surface atom": {"PBEsol": 0.934}, "adsorption energy": {"PBEsol": -5.254, "r²SCAN+rVV10": -4.141, "RPBE": -3.874}}, "agreement_between_methods": ["The barrier for hopping spans 0.158 eV among these 3 methods, or 29% of their mean size.", "The adsorption energy spans 1.380 eV among these 3 methods, or 31% of their mean size.", "They agree on the sign of each energy that more than one of them gives."], "rates_per_second": {"about": "At 25, 100, 250 and 400 °C, for crossing one copy of that saddle from the site that its barrier counts from, by transition-state theory with no tunnelling or recrossing. Every method takes PBEsol's prefactors, which treat the adatom alone, on a held slab, as a quantum harmonic oscillator. The prefactors haven't been checked against measurements, and an error of 0.1 eV in a barrier changes a rate 49-fold at 25 °C and 5.6-fold at 400 °C.", "hopping, in the easiest direction": {"prefactor": "2.6e12, 2.6e12, 2.6e12, 2.6e12 (from vibrations of 3.0, 4.0 and 6.1 THz at the site, and 4.3 and 6.6 THz across the saddle)", "PBEsol": "5.5e1, 7.7e3, 2.1e6, 4.8e7", "r²SCAN+rVV10": "4.0e3, 2.3e5, 2.4e7, 3.2e8", "RPBE": "2.6e4, 1.0e6, 7.1e7, 7.3e8", "fastest_over_slowest": "4.7e2, 1.4e2, 33, 15"}, "exchange with a surface atom": {"prefactor": "2.6e12, 2.6e12, 2.6e12, 2.6e12 (assumed to be that for hopping in the easiest direction, so these rates may be tenfold off or more)", "PBEsol": "4.2e-4, 6.2e-1, 2.6e3, 2.6e5"}}, "routes_in_PBEsol": {"barrier for hopping, in the easiest direction": "Routes of this height span the whole plane. On the corrected potential one of them has 2 moves, of 2.8 and 2.7 Å, and advances by (-5.4, 0.0) Å.", "barrier for exchange with a surface atom": "On the corrected potential the Mo atom that is pushed out ends 4.2 Å from where the adatom was."}, "sites_and_saddles_in_PBEsol": {"lowest site": {"place": "0.3 Å from a long bridge (the lattice's own site)", "nearest_neighbours_A": "1 Mn at 2.18, 1 Mo at 2.41, 1 Mo at 2.57, 1 Mo at 2.58", "height_over_the_clean_slab's_outermost_atom_A": 1.45, "most_displaced_atom_of_the_slab": "Mn, by 0.20 Å", "adatom's_Bader_charge_e": -0.34, "adatom's_Hirshfeld_moment_muB_along_the_top_layer's": -1.27, "change_in_the_work_function_eV": -0.08, "atoms_around_the_adatom_A": "Co 0.00 0.00 0.00; Mn 0.85 1.19 -1.61; Mo -1.12 -1.59 -1.42; Mo -1.90 1.01 -1.41; Mo 1.59 -1.46 -1.41; Mo -0.16 -0.22 -3.55; Mo -0.14 3.55 -1.44; Mo 3.39 1.05 -1.44"}, "saddle of the hop": {"energy_over_the_lowest_site_eV": 0.631, "place": "a short bridge", "nearest_neighbours_A": "2 Mo at 2.26", "height_over_the_clean_slab's_outermost_atom_A": 1.73, "most_displaced_atom_of_the_slab": "Mn, by 0.12 Å", "adatom's_Bader_charge_e": -0.31, "adatom's_Hirshfeld_moment_muB_along_the_top_layer's": 1.05, "change_in_the_work_function_eV": -0.14, "adatom's_rough_share_of_the_motion_along_the_path": 0.96, "atoms_around_the_adatom_A": "Co 0.00 0.00 0.00; Mo 1.48 -0.06 -1.71; Mo -1.43 -0.06 -1.76; Mn 0.49 2.43 -1.70; Mo -0.37 -2.56 -1.67; Mo -2.22 2.49 -1.71; Mn 2.32 -2.62 -1.80; Mo -0.41 1.21 -3.86; Mo 0.50 -1.35 -3.81"}, "saddle of the exchange": {"energy_over_the_lowest_site_eV": 0.934, "nearest_neighbours_A": "1 Mn at 2.07, 1 Mo at 2.25, 1 Mo at 2.33, 1 Mo at 2.61", "height_over_the_clean_slab's_outermost_atom_A": 0.47, "most_displaced_atom_of_the_slab": "Mn, by 0.76 Å", "adatom's_Bader_charge_e": -0.52, "adatom's_Hirshfeld_moment_muB_along_the_top_layer's": 0.07, "change_in_the_work_function_eV": 0.15, "adatom's_rough_share_of_the_motion_along_the_path": 0.64, "atoms_around_the_adatom_A": "Co 0.00 0.00 0.00; Mn -1.81 -0.84 -0.54; Mo 2.13 -0.64 -0.31; Mo 0.82 2.14 -0.46; Mo -0.19 0.68 -2.51; Mo -1.98 1.87 -0.45; Mo -0.18 -3.05 -0.45; Mo 0.69 -1.83 -2.48; Mo 2.55 0.69 -2.56; Mo -2.03 -1.91 -2.62; Mo -2.90 0.68 -2.56; Mo 3.49 1.97 -0.46; Mo -4.02 -0.59 -0.38; Mo 2.53 -3.20 -0.46"}, "end of the exchange": {"nearest_neighbours_A": "1 Mo at 2.41, 1 Mo at 2.51, 1 Mo at 2.54, 1 Mn at 2.72, 1 Mo at 2.72, 1 Mo at 2.75, 1 Mn at 2.78, 1 Mo at 2.86", "height_over_the_clean_slab's_outermost_atom_A": -0.15, "most_displaced_atom_of_the_slab": "Mo, by 2.39 Å, with its neighbours 1 Mn at 2.11, 1 Co at 2.41, 1 Mo at 2.53 Å", "place": "in the place of the atom that it pushed out", "adatom's_Bader_charge_e": -0.44, "adatom's_Hirshfeld_moment_muB_along_the_top_layer's": 0.48, "change_in_the_work_function_eV": -0.32, "atoms_around_the_adatom_A": "Co 0.00 0.00 0.00; Mo 1.29 -1.34 1.53; Mo -0.93 -1.25 -1.97; Mo 0.86 1.40 -1.94; Mn -0.92 2.55 0.14; Mo -2.72 0.10 0.13; Mo 2.74 0.20 0.14; Mn 0.76 -2.67 -0.02; Mo 1.74 -1.18 -1.94; Mo -1.75 -2.42 0.15; Mo -1.83 1.33 -1.97; Mo 1.75 2.66 0.15; Mo -0.05 0.08 -4.17"}, "other site 1": {"energy_over_the_lowest_site_eV": 0.149, "place": "a long bridge (the lattice's own site)", "nearest_neighbours_A": "2 Mo at 2.30, 1 Mo at 2.60", "height_over_the_clean_slab's_outermost_atom_A": 1.65, "most_displaced_atom_of_the_slab": "Mn, by 0.12 Å", "adatom's_Bader_charge_e": -0.36, "adatom's_Hirshfeld_moment_muB_along_the_top_layer's": -0.67, "change_in_the_work_function_eV": -0.12, "atoms_around_the_adatom_A": "Co 0.00 0.00 0.00; Mo -1.08 -1.22 -1.62; Mo 0.79 1.42 -1.62; Mo 1.67 -1.18 -1.61; Mn -1.90 1.34 -1.61; Mo -0.16 0.12 -3.73; Mn -0.17 -3.73 -1.73; Mn 3.46 1.40 -1.73"}}, "in_the_other_searches": {"r²SCAN+rVV10": {"lowest site": {"place": "a long bridge (the lattice's own site)", "nearest_neighbours_A": "2 Mo at 2.39, 1 Mo at 2.67", "size_of_the_adatom's_moment_muB": 1.88}, "saddle of the easiest hop": {"place": "a short bridge", "nearest_neighbours_A": "1 Mn at 2.34, 1 Mo at 2.37", "size_of_the_adatom's_moment_muB": 2.09}}, "RPBE": {"lowest site": {"place": "a long bridge (the lattice's own site)", "nearest_neighbours_A": "1 Mn at 2.33, 1 Mo at 2.40, 1 Mo at 2.67, 1 Mo at 2.68", "size_of_the_adatom's_moment_muB": 1.48}, "saddle of the easiest hop": {"place": "0.2 Å from a short bridge", "nearest_neighbours_A": "1 Mn at 2.24, 1 Mo at 2.36", "size_of_the_adatom's_moment_muB": 1.63}}}, "clean_surface": {"work_function_eV": {"PBEsol": 4.61, "r²SCAN+rVV10": 4.63, "RPBE": 4.33}, "top_layer's_d_band_centre_from_the_Fermi_level_eV": {"PBEsol": {"Mn": -0.44, "Mo": -0.19}}, "largest_Hirshfeld_moment_of_an_atom_muB": {"PBEsol": 2.71, "r²SCAN+rVV10": 3.72, "RPBE": 3.26}}, "free_atom": {"moment_muB": {"PBEsol": 3.0, "r²SCAN+rVV10": 3.0, "RPBE": 3.0}}, "notes_on_the_results": {"doubts": ["The separate search in RPBE gave a lower barrier for hopping in the easiest direction. Its saddle isn't quite PBEsol's, so the difference may be a missed path's, and not the functional's."]}, "run_times": ["r²SCAN+rVV10 relaxation of a bulk metal in the DFT code (1 atoms): 9 s on 8 vCPUs (AMD EPYC).", "r²SCAN+rVV10 relaxation of a clean slab (64 atoms): 978 s on 16 vCPUs (AMD EPYC).", "PBEsol relaxation of a bulk metal in the DFT code (1 atoms): 7 s on 8 vCPUs (AMD EPYC).", "PBEsol relaxation of a clean slab, 2 runs (64 atoms): 43 to 471 s each on 16 vCPUs (AMD EPYC).", "search for sites and paths on the learned potential PET-OMat-S v1.0.0 (65 atoms): 190 s on 8 vCPUs (Intel Xeon).", "PBEsol single points that steer the search in the DFT code, 13 runs (65 atoms): 175 to 1,067 s each on 16 vCPUs (AMD EPYC, AMD EPYC 9755, Intel Xeon, Intel Xeon 6975P-C, Intel Xeon Platinum 8375C).", "search for sites and paths on the learned potential PET-OMat-S v1.0.0, corrected to the DFT points so far, 17 runs (65 atoms): 93 to 518 s each on 8 vCPUs (AMD EPYC, Intel Xeon).", "PBEsol points that settle a minimum, and its search for lower states, in the DFT code, 4 runs (65 atoms): 612 to 1,678 s each on 16 vCPUs (AMD EPYC, Intel Xeon).", "PBEsol points that settle a saddle, and its search for lower states, in the DFT code, 3 runs (65 atoms): 1,223 to 2,570 s each on 16 vCPUs (Intel Xeon, Intel Xeon 6975P-C).", "PBEsol single point of a clean slab, with the search for lower states, in the DFT code (64 atoms): 823 s on 16 vCPUs (AMD EPYC).", "PBEsol states of a free atom in the DFT code (1 atoms): 26 s on 8 vCPUs (AMD EPYC).", "PBEsol single points for the adatom's vibrations in the DFT code, 2 runs (65 atoms): 372 to 410 s each on 16 vCPUs (AMD EPYC).", "r²SCAN+rVV10 single point of a clean slab, with the search for lower states, in the DFT code (64 atoms): 1,138 s on 16 vCPUs (AMD EPYC).", "r²SCAN+rVV10 states of a free atom in the DFT code (1 atoms): 152 s on 8 vCPUs (AMD EPYC).", "r²SCAN+rVV10 points that settle a minimum, and its search for lower states, in the DFT code, 2 runs (65 atoms): 1,221 to 1,713 s each on 16 vCPUs (AMD EPYC, Intel Xeon).", "r²SCAN+rVV10 points that settle a saddle, and its search for lower states, in the DFT code, 3 runs (65 atoms): 960 to 1,967 s each on 16 vCPUs (AMD EPYC).", "r²SCAN+rVV10 single points that steer the search in the DFT code, 3 runs (65 atoms): 517 to 1,211 s each on 16 vCPUs (AMD EPYC, Intel Xeon).", "RPBE relaxation of a bulk metal in the DFT code (1 atoms): 7 s on 8 vCPUs (AMD EPYC).", "RPBE relaxation of a clean slab, 2 runs (64 atoms): 44 to 506 s each on 16 vCPUs (AMD EPYC).", "RPBE single point of a clean slab, with the search for lower states, in the DFT code (64 atoms): 485 s on 16 vCPUs (AMD EPYC).", "RPBE states of a free atom in the DFT code (1 atoms): 30 s on 8 vCPUs (AMD EPYC).", "RPBE points that settle a minimum, and its search for lower states, in the DFT code, 2 runs (65 atoms): 1,488 to 2,023 s each on 16 vCPUs (AMD EPYC, Intel Xeon).", "RPBE points that settle a saddle, and its search for lower states, in the DFT code, 2 runs (65 atoms): 717 to 1,106 s each on 16 vCPUs (AMD EPYC).", "r²SCAN+rVV10 points that settle a saddle, and its search for lower states, in the DFT code, 2 runs (65 atoms): 65 to 139 s each on one H100.", "r²SCAN+rVV10 single points that steer the search in the DFT code (65 atoms): 38 s on one H100.", "RPBE points that settle a saddle, and its search for lower states, in the DFT code, 2 runs (65 atoms): 104 to 112 s each on one H100.", "RPBE single points that steer the search in the DFT code, 3 runs (65 atoms): 22 to 31 s each on one H100."]}